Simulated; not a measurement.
{"reaction": "[WO₂F₂(OH)(H₂O)]⁻ + HF ⇌ [WO₂F₃(H₂O)]⁻ + H₂O", "what": "Exchange of hydroxide, oxide or water for HF, to give W(VI) with 3 × fluoride, at a net charge of −1", "ligand": {"name": "fluoride", "as_a_neutral_molecule": "HF", "SMILES_without_its_movable_protons,_and_with_its_donors_numbered": "[F-:1]"}, "about": "An equilibrium in water at 25 °C and infinite dilution, of the sort that decides what wet etches, cleans and polishes dissolve and keep in solution. A complex here has one central atom, and is given in its lowest form found, with whatever number of bound waters that has. Ions and ligands are crossed to fill series, so many of these species would really precipitate, polymerise or react further, or form too slowly to be seen, and none of that is considered.", "series": ["Exchange of hydroxide, oxide or water for HF, to give M(VI) with 3 × fluoride, at a net charge of −1", "Exchange of hydroxide, oxide or water for L, with a charge of 0, to give W(VI) with 3 × L, at a net charge of −1", "Exchange of hydroxide, oxide or water for HF, to give W(VI) with n × fluoride, at a net charge of −1", "Exchange of hydroxide, oxide or water for HF, to give W(VI) with 3 × fluoride, at a net charge of q"], "method": {"solvent": "There are two models of the water, both inside a continuum. The fuller one gives each solute 12 explicit outer waters, beyond any that are bound to its centre. The other has no outer waters. The continuum has no hydrogen bonds, and hydrates small or highly charged ions too weakly, so without outer waters a reaction that neutralises charge is often too favourable by many powers of ten.", "structures": "The learned potential OrbMol-v2, with a cheap continuum and corrections from DFT, searched the number of bound waters, the donors, the protons' places, the shape and the conformation. The lowest forms were then relaxed in B3LYP-D4 by PySCF, in C-PCM water with SMD's radii, with def2-SVP on H to F, def2-TZVP on heavier atoms (less the main groups' f functions), and diffuse functions on N, chalcogens and halogens. They were ranked by their free energy in ωB97M-V, the main method, less 8 kJ/mol for each bound water, which is our estimate of its gain from outer waters. The lowest was given outer waters, as were any close second and any likely form with one or two more bound waters, which may last only among outer ones. The lowest of those was then taken, by that method and the potential's vibrations, or by DFT's own where those were in doubt. It's used in every method. The model with no outer waters uses the form from which that cluster was begun, which needn't be its own lowest. Except under its clusters, a species is described below as it is with no outer waters.", "outer_waters": "The learned potential searched about 250 arrangements of the outer waters on that form, and B3LYP-D4 relaxed the whole of the likeliest cluster in which the solute keeps its protons and ligands. Its vibrations are from one-sided differences of DFT's forces, less the potential's estimate of their anharmonic error. A solute X has the chemical potential of X(H₂O)₁₂, less that of (H₂O)₁₂ at a twelfth of the liquid's concentration. One minimum so stands for the liquid's many arrangements. Bound waters may come off as it relaxes, which leaves more than 12 outer ones, and those further ones are subtracted at water's own chemical potential. The solute's conformation isn't searched again among the waters, so it may keep an inner hydrogen bond that they would really open. A free ligand, or an ion with only water's ligands, usually has the mean of two or three independent searches. Any CCSD(T) value with outer waters is ωB97M-V's, plus what CCSD(T) changes in the reaction without them, in which each proton is for this counted as H₃O⁺ less H₂O. There is none if a species has another form among the waters.", "free_energies": "All methods share the terms for nuclear motion: a rigid rotor with B3LYP-D4's unscaled harmonic vibrations, from differences of its forces, with Grimme's free-rotor entropy for modes under about 100 cm⁻¹. Small imaginary wavenumbers, which waters' nearly free turns often give, count as real. The terms include the spin's multiplicity and the symmetry number, which for a complex and its clusters is that of its donors on the nearest ideal polyhedron, halved if it's chiral and its ligand isn't. A linear complex has the whole molecule's, if that is larger. Other forms, conformers and orbital degeneracy aren't counted. Solutes are at 1 mol/L, and water is the pure liquid.", "stand_ins": "So it searched again, with a closed-shell element standing in for the centre, for the forms and outer waters of [WO₂F₂(OH)(H₂O)]⁻, and for the forms and outer waters of [WO₂F₃(H₂O)]⁻. DFT relaxed both results with the real element, and the second was taken if it was clearly lower or a new form.", "energies": "Final energies are single points by PySCF, in the def2-TZVPD basis with density fitting, in SMD's continuum of water at 25 °C, with SMD18's radii for Br and I and at least 2 Å for each metal. Elements past Kr have def2's scalar-relativistic core potentials, and there is no other relativity, no spin–orbit coupling and no counterpoise correction. The second continuum is C-PCM, with 1.2 times the van der Waals radii (1.32 Å for H, and at least 2.4 Å for metals) and no surface tensions. The values in a vacuum are on the same structures. There most ions with two or more negative charges don't bind their last electrons, which only the basis holds in. CCSD(T) is a composite estimate of its basis limit in a vacuum, with ωB97M-V's solvation energy added: Hartree–Fock in quadruple zeta, MP2's correlation extrapolated from triple and quadruple zeta (both by PySCF), and Psi4's DLPNO-CCSD(T) less its local MP2 in triple zeta, with its normal cut-offs, but for a tight one on pairs and looser ones on triples. The bases are jun-cc-pV(n+d)Z for H, B to F and Al to Cl, cc-pwCVnZ for the d block, and aug-cc-pwCVnZ less its highest diffuse shell for the heavier p block, with core potentials from Cu on. The d block's outer cores and the heavier p block's d shells are correlated, and other cores are frozen. On 14 small reactions of ours, the local approximation was 0.014 eV (0.6% of their mean size) from canonical CCSD(T) on average, and at most 0.04 eV (3%), and bound every complex a little too weakly. The local approximation can err more for a metal's oxo ions than for other species. On seven such reactions it was within 0.04 eV of canonical CCSD(T) for four, and off by 1.0, 2.2 and 2.3 powers of ten for the rest, the last being for HMnO₄'s pKa with no outer waters, which it puts at −2.0 against the canonical −4.3 (about 50% off).", "water": "With outer waters, a water molecule's chemical potential is the step from (H₂O)₁₂ to (H₂O)₁₃, by the means of about 16 searches of each. Without them, it's that of one molecule in the continuum, at 55.34 mol/L.", "properties": "Charges, spins and Wiberg's bond orders are of ωB97M-V's orbitals in SMD, in intrinsic atomic orbitals that are built on the free atoms' Hartree–Fock orbitals. The frontier levels are that calculation's too, where the lowest empty one is often a diffuse state, and the dipole is about the centre of mass.", "tests": "Of 464 species that were searched again with twice the starts, 13 came out over 14 kJ/mol lower with outer waters, which is 2.5 powers of ten in a constant, and 13 as much higher. The largest fall was 25 kJ/mol. Of 925 searches of outer waters on ions that had several, 1 ended over 25 kJ/mol above their middle one, or the lower of two. Such a stray is left out, but wouldn't be noticed in a complex with a ligand, which nearly always has only one. In 189 reactions with no outer waters, ωB97M-V/def2-QZVPPD was 2.9 kJ/mol from the main method on average (4.2% of their free energies' mean size). In 189 reactions with no outer waters, ωB97M-V by Psi4 was 0.9 kJ/mol from the main method on average (1.3% of their free energies' mean size).", "runs": "The runs below include those on rival forms, whose warnings needn't apply to the forms that are used."}, "results": [{"model": "with 12 outer waters", "equation": "[WO₂F₂(OH)(H₂O)]⁻ + HF ⇌ [WO₂F₃(H₂O)]⁻ + H₂O", "known_error": "We found too few measured constants of this sort to check it. As a rough guide, this is the check of our binding constants. Against 553 binding constants that were measured, or follow from measured constants, ωB97M-V's values with 12 outer waters were 2.5 powers of ten off on average (50% of their mean size), with a mean error of +1.8.", "scatter": "Independent searches of one solute's outer waters scatter by about 6 kJ/mol, which here is a standard deviation of about 1.5 in the value.", "log₁₀ K of exchange": {"ωB97M-V": 2.0, "PBE0-D3(BJ)": 1.4, "r²SCAN-D4": 1.0, "CCSD(T)": 1.6}, "agreement": "The 4 methods agree in sign, and span 1.0, or 50% of ωB97M-V's value. They share the structures and the model of the water, whose errors aren't in that spread."}, {"model": "with no outer waters", "equation": "[WO₂F₂(OH)(H₂O)]⁻ + HF ⇌ [WO₂F₃(H₂O)]⁻ + H₂O", "known_error": "We found too few measured constants of this sort to check it. As a rough guide, this is the check of our binding constants. Against 553 binding constants that were measured, or follow from measured constants, ωB97M-V's values with no outer waters were 9.3 powers of ten off on average (185% of their mean size), with a mean error of +9.3.", "log₁₀ K of exchange": {"ωB97M-V": 6.6, "PBE0-D3(BJ)": 6.3, "r²SCAN-D4": 7.0, "LC-ωPBE-D3(BJ)": 6.9, "CCSD(T)": 6.2}, "agreement": "The 5 methods agree in sign, and span 0.8, or 12% of ωB97M-V's value. They share the structures and the model of the water, whose errors aren't in that spread.", "in_another_continuum": {"ωB97M-V in C-PCM": 6.7}}], "free_energy's_parts_kJ_per_mol": {"ωB97M-V energy in a vacuum": -55.7, "ωB97M-V SMD solvation": 4.7, "B3LYP-D4 nuclear motion, with spin and symmetry": 13.1, "total with no outer waters": -37.9, "ωB97M-V change to the model with outer waters": 26.5, "total with 12 outer waters": -11.4}, "species": [{"species": "[WO₂F₂(OH)(H₂O)]⁻", "spin": "singlet", "coordination_number": 6, "shape": "distorted octahedral", "opposite_each_other": ["F and O", "F and OH", "H₂O and O"], "bonds_to_the_centre": [{"donor": "F", "B3LYP-D4_lengths_Å": [1.952, 2.014], "ωB97M-V_bond_orders": [0.56, 0.45]}, {"donor": "O", "B3LYP-D4_lengths_Å": [1.739, 1.748], "ωB97M-V_bond_orders": [1.63, 1.6]}, {"donor": "OH", "B3LYP-D4_lengths_Å": [1.947], "ωB97M-V_bond_orders": [0.75]}, {"donor": "H₂O", "B3LYP-D4_lengths_Å": [2.417], "ωB97M-V_bond_orders": [0.17]}], "ωB97M-V_charges_e": {"W": 2.13, "F, on average": -0.63, "O, on average": -0.76, "OH": -0.46, "H₂O": 0.11}, "most_positive_proton": {"on": "O", "ωB97M-V_charge_e": 0.431, "B3LYP-D4_bond_length_Å": 0.971}, "ωB97M-V_levels_eV": {"highest filled": -10.572, "lowest empty": 0.867}, "ωB97M-V_dipole_D": 7.74, "ωB97M-V_SMD_solvation_energy_kJ_per_mol": -302.1, "CCSD_T1_diagnostic": 0.0208, "B3LYP-D4_zero_point_energy_kJ_per_mol": 124.4, "symmetry_number": 0.5, "searched": {"relaxations by the learned potential": 528, "constitutions ranked by DFT": 23, "forms that DFT began to relax": 16}, "other_forms": [{"form": "[WO₂F₂(OH)]⁻", "spin": "singlet", "shape": "trigonal bipyramidal", "donors": {"F": 2, "O": 2, "OH": 1}, "free_energy_above_it_with_no_outer_waters_kJ_per_mol": {"ωB97M-V": 4.6, "PBE0-D3(BJ)": -1.5, "r²SCAN-D4": 5.2, "LC-ωPBE-D3(BJ)": 1.1}}], "its_clusters_with_outer_waters": [{"hydrogen_bonds_given_to_the_outer_waters": 3, "hydrogen_bonds_taken_from_them": 6, "ωB97M-V_charge_on_them_e": -0.09, "B3LYP-D4_bonds_to_the_centre_Å": {"F": [1.966, 2.056], "O": [1.736, 1.75], "OH": [1.941], "H₂O": [2.296]}, "ωB97M-V_chemical_potential_less_that_with_no_outer_waters_kJ_per_mol": 0.3}]}, {"species": "HF", "spin": "singlet", "most_positive_proton": {"on": "F", "ωB97M-V_charge_e": 0.511, "B3LYP-D4_bond_length_Å": 0.936}, "ωB97M-V_most_negative_donor's_charge_e": -0.51, "ωB97M-V_levels_eV": {"highest filled": -14.327, "lowest empty": 2.126}, "ωB97M-V_dipole_D": 2.17, "ωB97M-V_SMD_solvation_energy_kJ_per_mol": -17.9, "CCSD_T1_diagnostic": 0.01, "B3LYP-D4_zero_point_energy_kJ_per_mol": 23.4, "symmetry_number": 1, "searched": {"relaxations by the learned potential": 88, "constitutions ranked by DFT": 1, "forms that DFT began to relax": 1}, "its_clusters_with_outer_waters": [{"hydrogen_bonds_given_to_the_outer_waters": 1, "hydrogen_bonds_taken_from_them": 2, "ωB97M-V_charge_on_them_e": 0.17, "ωB97M-V_chemical_potential_less_that_with_no_outer_waters_kJ_per_mol": -12.1}, {"hydrogen_bonds_given_to_the_outer_waters": 1, "hydrogen_bonds_taken_from_them": 1, "ωB97M-V_charge_on_them_e": 0.16, "ωB97M-V_chemical_potential_less_that_with_no_outer_waters_kJ_per_mol": -9.1}, {"hydrogen_bonds_given_to_the_outer_waters": 1, "hydrogen_bonds_taken_from_them": 2, "ωB97M-V_charge_on_them_e": 0.17, "ωB97M-V_chemical_potential_less_that_with_no_outer_waters_kJ_per_mol": -8.6}]}, {"species": "[WO₂F₃(H₂O)]⁻", "spin": "singlet", "coordination_number": 6, "shape": "distorted octahedral", "opposite_each_other": ["F and F", "F and O", "H₂O and O"], "bonds_to_the_centre": [{"donor": "F", "B3LYP-D4_lengths_Å": [1.932, 1.934, 1.999], "ωB97M-V_bond_orders": [0.59, 0.59, 0.47]}, {"donor": "O", "B3LYP-D4_lengths_Å": [1.732, 1.746], "ωB97M-V_bond_orders": [1.68, 1.6]}, {"donor": "H₂O", "B3LYP-D4_lengths_Å": [2.368], "ωB97M-V_bond_orders": [0.19]}], "ωB97M-V_charges_e": {"W": 2.17, "F, on average": -0.6, "H₂O": 0.13, "O, on average": -0.75}, "most_positive_proton": {"on": "O", "ωB97M-V_charge_e": 0.435, "B3LYP-D4_bond_length_Å": 0.971}, "ωB97M-V_levels_eV": {"highest filled": -10.706, "lowest empty": 0.763}, "ωB97M-V_dipole_D": 6.87, "ωB97M-V_SMD_solvation_energy_kJ_per_mol": -284.5, "CCSD_T1_diagnostic": 0.0207, "B3LYP-D4_zero_point_energy_kJ_per_mol": 96.0, "symmetry_number": 1, "searched": {"relaxations by the learned potential": 704, "constitutions ranked by DFT": 23, "forms that DFT began to relax": 23}, "other_forms": [{"form": "[WO₂F₃]⁻", "spin": "singlet", "shape": "trigonal bipyramidal", "donors": {"F": 3, "O": 2}, "free_energy_above_it_with_no_outer_waters_kJ_per_mol": {"ωB97M-V": 4.5, "PBE0-D3(BJ)": -1.8, "r²SCAN-D4": 5.3, "LC-ωPBE-D3(BJ)": 1.0}}], "B3LYP-D4_harmonic_wavenumbers_cm⁻¹": "137 144 172 178 206 223 234 275 278 311 347 378 475 547 567 574 882 966 1572 3750 3828", "B3LYP-D4_atoms_Å": "W 0.000 0.000 0.000; F 1.603 0.277 1.046; F -0.877 0.637 1.680; F -1.813 -0.514 -0.427; O -0.183 -1.894 1.409; O 0.730 -1.169 -1.073; O 0.049 1.482 -0.894; H 0.513 -2.566 1.319; H -0.267 -1.718 2.361", "its_clusters_with_outer_waters": [{"hydrogen_bonds_given_to_the_outer_waters": 2, "hydrogen_bonds_taken_from_them": 6, "ωB97M-V_charge_on_them_e": -0.1, "B3LYP-D4_bonds_to_the_centre_Å": {"F": [1.934, 1.937, 2.061], "O": [1.729, 1.74], "H₂O": [2.289]}, "ωB97M-V_chemical_potential_less_that_with_no_outer_waters_kJ_per_mol": 7.9}], "the_first_cluster's_B3LYP-D4_atoms_Å": "W 0.000 0.000 0.000; F 0.560 0.727 1.702; F -1.849 0.489 0.768; F -1.104 -1.040 -1.205; O -0.400 -1.809 1.343; O 1.493 -0.812 -0.373; O 0.098 1.443 -0.947; H -0.303 -2.730 0.936; H -1.228 -1.823 1.866; O -0.048 -4.228 0.404; H 0.383 -4.685 1.168; H -0.910 -4.680 0.227; O -4.066 1.491 -0.452; H -3.235 1.198 -0.022; H -4.348 2.269 0.053; O 1.731 -2.471 3.152; H 1.416 -2.198 4.047; H 1.046 -2.123 2.545; O -3.321 -2.528 -0.114; H -2.610 -2.060 -0.593; H -3.174 -2.271 0.819; O -5.572 -0.821 -0.074; H -4.852 -1.473 -0.222; H -5.123 0.047 -0.209; O 1.744 -3.400 -1.549; H 1.792 -2.475 -1.237; H 1.104 -3.802 -0.921; O -0.956 0.099 4.123; H -1.692 -0.409 3.721; H -0.413 0.365 3.358; O -5.621 -1.251 2.635; H -6.000 -0.487 3.095; H -5.703 -1.039 1.668; O -2.540 -5.167 -0.227; H -2.996 -5.656 0.474; H -2.915 -4.253 -0.189; O 1.356 -5.112 2.584; H 1.516 -4.181 2.890; H 0.827 -5.522 3.284; O 0.697 -1.549 5.553; H 0.045 -0.960 5.094; H 0.158 -2.215 6.007; O -2.891 -1.242 2.507; H -3.866 -1.267 2.683; H -2.757 -0.473 1.914"}], "run_times": ["a search by a learned potential (OrbMol-v2, with a cheap continuum), with single points by B3LYP-D4 in C-PCM water in PySCF, 4 runs (2 to 13 atoms): 18 to 103 s each on 8 vCPUs (AMD EPYC).", "relaxation of the likeliest forms by B3LYP-D4 in C-PCM water, in PySCF, 8 runs (2 to 10 atoms): 16 to 419 s each on 4 vCPUs (AMD EPYC, Intel Xeon).", "a search by a learned potential (OrbMol-v2, with a cheap continuum), with single points and forces by B3LYP-D4 in C-PCM water in PySCF, 2 runs (12 to 13 atoms): 115 to 189 s each on 8 vCPUs (AMD EPYC, Intel Xeon).", "a search by a learned potential (OrbMol-v2, with a cheap continuum and a closed-shell stand-in for the centre), with single points by B3LYP-D4 in C-PCM water in PySCF, 2 runs (12 to 13 atoms): 86 to 95 s each on 8 vCPUs (AMD EPYC).", "a search by a learned potential (OrbMol-v2, with a cheap continuum and a closed-shell stand-in for the centre), with single points and forces by B3LYP-D4 in C-PCM water in PySCF, 2 runs (12 to 13 atoms): 151 to 201 s each on 8 vCPUs (AMD EPYC).", "vibrations by B3LYP-D4 in C-PCM water, in PySCF, 6 runs (2 to 10 atoms): 5 to 296 s each on 4 vCPUs (AMD EPYC).", "def2-TZVPD single points in PySCF, in four functionals in SMD water, and in ωB97M-V also in C-PCM and a vacuum, 16 runs (2 to 10 atoms): 9 to 261 s each on 4 vCPUs (AMD EPYC, Intel Xeon).", "a search for forms with more bound waters by a learned potential (OrbMol-v2, with a cheap continuum), with single points by B3LYP-D4 in C-PCM water in PySCF, 2 runs (12 to 13 atoms): 26 to 30 s each on 8 vCPUs (AMD EPYC, Intel Xeon).", "a search of outer waters by a learned potential (OrbMol-v2, with a cheap continuum), 5 runs (38 to 46 atoms): 374 to 863 s each on 32 vCPUs (AMD EPYC, Intel Xeon).", "relaxation with outer waters by B3LYP-D4 in C-PCM water, in PySCF, 7 runs (38 to 46 atoms): 313 to 1,065 s each on 16 vCPUs (AMD EPYC, Intel Xeon).", "a search of outer waters by a learned potential (OrbMol-v2, with a cheap continuum), with a closed-shell stand-in for the centre, 2 runs (45 to 46 atoms): 612 to 984 s each on 32 vCPUs (AMD EPYC, Intel Xeon).", "vibrations with outer waters by B3LYP-D4 in C-PCM water, in PySCF, 7 runs (38 to 46 atoms): 856 to 1,361 s each on 32 vCPUs (AMD EPYC).", "def2-TZVPD single points in PySCF, in three functionals in SMD water, 2 runs (45 to 46 atoms): 821 to 855 s each on 16 vCPUs (AMD EPYC).", "def2-TZVPD single points in PySCF, in three functionals in SMD water, 3 runs (38 atoms): 551 to 857 s each on 8 vCPUs (AMD EPYC, Intel Xeon)."]}